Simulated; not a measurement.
{"material": "Fm-3m NdS(100) on Pm-3m LuMg(100)", "family": "joints between two conductors", "design": {"substrate": "LuMg", "film": "NdS", "fit": 1}, "method": "One abrupt interface between two stoichiometric slabs in vacuum, at 0 K, with the film strained to the substrate. Indices are on the axes of each space group's standard setting. Each crystal was relaxed beforehand in r²SCAN+rVV10 in VASP. The learned potential PET-MAD ranked its faces and endings, and with D3 chose the arrangement, and but for magnetic metals and some other magnets set the film's thinning and inner displacements and each slab's far face, which DFT holds as they are. r²SCAN+rVV10 in our DFT code (PAW, 480 eV, dipole correction) relaxed up to 6 Å on each side of the interface, and the same atoms of each slab alone, for up to three pairs of endings. The values are those of the pair with the highest work of separation less the cost of its two cuts, which is the potential's less what the bare slabs gain in DFT.", "check_against_measurements": {"summary": "The works were compared with published values for 30 pairs. The 6 pairs of solid elements, whose values rest on estimated surface energies, were 0.27 J/m² off (root mean square), but the 24 of a metal on a carbide, nitride or boride, mostly measured as liquid drops and then raised by 28% (the median by which the solid metals' calculated surface energies exceed their liquids' measured surface tensions), were 1.3 J/m² too high on average, and their differences hardly beat predicting none (1.15 against 1.26 J/m²). The work functions of 41 faces, nearly all of elements, were 0.31 eV off, and 0.11 eV too low on average. Works between other compounds, and the distance, are unchecked. About a fifth of the library was added after this comparison: most of its magnets, ordered alloys and semimetals, every crystal of over 24 atoms, and those with Pr, Nd or a noble gas.", "properties": {"work of separation": {"bar": "missed, with an error in a change of 1.18 J/m², against a bar of 0.45 and 1.44 for predicting no change", "least_change_taken_as_resolved": "1.45 J/m²"}, "contact potential": {"bar": "missed, with an error in a change of 0.41 eV, against a bar of 0.30 and 0.82 for predicting no change", "least_change_taken_as_resolved": "0.45 eV"}}}, "warnings": ["The 4f electrons of Nd and Lu are held in the core, as for a trivalent atom, by pslibrary's PAW files with an added f projector that was set by agreement with VASP.", "Nothing tests how far the two crystals would react in time, or whether this interface could be grown. Other faces, endings or oxygen contents can give very different values."], "caution": "Some of these results are doubtful; see the notes after them.", "substrate": {"formula": "LuMg", "space_group": "Pm-3m", "lattice_lengths_A": [3.71, 3.71, 3.71], "face": "(100)", "cells_in_the_ending": 1, "outer_planes_before_relaxing": "Lu, Mg at 1.9 Å", "on_the_relaxed_bare_face": "each element's outermost atom lies at a depth of 0.0 Å for Lu and 1.7 Å for Mg", "bare_work_function_eV": 3.23}, "film": {"formula": "NdS", "space_group": "Fm-3m", "lattice_lengths_A": [5.735, 5.735, 5.735], "face": "(100)", "cells_in_the_ending": 1, "outer_planes_before_relaxing": "NdS, NdS at 2.9 Å", "on_the_relaxed_bare_face": "each element's outermost atom lies at a depth of 0.0 Å for S and 0.3 Å for Nd", "note": "The lattice lengths are the unstrained crystal's, and the bare levels the strained film's.", "bare_work_function_eV": 2.4}, "fit": "4 cells of NdS(100) on 5 of LuMg(100), with [01-1] along [012], in 68.8 Å² and 80 atoms; the film is strained by +2.3% and +2.3% in the plane and −0.4% along its normal", "values": {"work_of_separation_J_per_m2": 1.49, "shortest_distance_across_A": 2.64, "contact_potential_eV": -0.83}, "standard_errors": {}, "definitions": {"work_of_separation_J_per_m2": "The energy to part the interface into two relaxed slabs, with the film still strained.", "shortest_distance_across_A": "The shortest distance between an atom of the substrate and one of the film.", "contact_potential_eV": "The film's work function less the substrate's, on the bare faces that join."}, "search": ["the learned potential PET-MAD, with D3's dispersion, relaxed 32 placings of 2 pairs of endings, and has a work of separation of 1.47 J/m² for this one", "LuMg ends, before relaxing and in one cell of its face, in Lu, Mg at 1.9 Å", "NdS ends, before relaxing and in one cell of its face, in NdS, NdS at 2.9 Å", "the potential has no spin, and was given La in place of Nd"], "other_endings": ["in the same DFT with LuMg ending in Mg, Lu at 1.9 Å, which ranks 0.69 J/m² behind: contact potential −1.15 eV and work of separation 0.79 J/m², with a bare work function of 3.55 eV for LuMg and S–Mg nearest across (its joined cell's furthest atom, of Mg, moved 0.40 Å)"], "bonding": "shortest distance across 2.64 Å (S–Lu, the film's atom first); contacts within 1.17 times their covalent radii and 0.7 Å of both atoms' shortest: S–Lu 5.8 per nm² at 2.64 Å, Nd–Lu 1.5 per nm² at 3.39 Å", "structure": {"cell_A": [[3.71, 7.419, 0.0], [-7.419, 3.71, 0.0], [0.0, 0.0, 40.96]], "symbols": "Mg Lu Mg Lu Mg Lu Mg Lu Mg Lu Mg Lu Mg Lu Mg Lu Mg Lu Mg Lu Mg Lu Mg Lu Mg Lu Mg Lu Mg Lu Mg Lu Mg Lu Mg Lu Mg Lu Mg Lu Nd S Nd S Nd S Nd S Nd S Nd S Nd S Nd S Nd S Nd S Nd S Nd S Nd S Nd S Nd S Nd S Nd S Nd S Nd S Nd S", "substrate_atoms": 40, "positions_from_the_learned_potential_A": [[-1.85, 5.56, 6.72], [-3.71, 3.71, 8.62], [-1.85, 5.56, 10.47], [-3.71, 3.71, 12.28], [-1.85, 5.56, 14.14], [-3.75, 3.86, 15.98], [-1.86, 5.57, 17.97], [-4.14, 4.25, 19.81], [-1.85, 9.27, 6.72], [-3.71, 7.42, 8.62], [-1.85, 9.27, 10.47], [-3.71, 7.42, 12.28], [-1.85, 9.27, 14.14], [-3.57, 7.46, 15.98], [-1.52, 9.27, 17.78], [-3.16, 7.86, 19.81], [-5.56, 5.56, 6.72], [-3.71, 11.13, 8.62], [-5.56, 5.56, 10.47], [0.0, 0.0, 12.28], [-5.56, 5.56, 14.14], [-0.01, 0.01, 15.93], [-5.56, 5.9, 17.8], [-0.01, 0.01, 19.02], [1.86, 5.56, 6.72], [0.0, 3.71, 8.62], [1.86, 5.56, 10.47], [0.0, 3.71, 12.28], [1.85, 5.56, 14.14], [-0.14, 3.67, 15.99], [1.85, 5.22, 17.81], [-0.54, 3.29, 19.81], [-1.85, 1.85, 6.72], [0.0, 7.42, 8.62], [-1.85, 1.85, 10.47], [0.0, 7.42, 12.28], [-1.85, 1.85, 14.14], [0.04, 7.28, 15.99], [-2.21, 1.87, 17.8], [0.42, 6.89, 19.81], [-1.85, 5.58, 33.99], [0.93, 6.5, 34.24], [0.93, 6.51, 31.21], [-1.85, 5.58, 31.18], [-1.85, 5.57, 28.27], [0.93, 6.5, 28.27], [0.94, 6.5, 25.32], [-3.71, 1.86, 25.3], [-1.86, 5.58, 22.39], [0.91, 6.53, 22.42], [-3.71, 1.87, 33.99], [-0.92, 2.79, 34.24], [-0.92, 2.8, 31.21], [-3.71, 1.87, 31.18], [-3.71, 1.86, 28.27], [-0.92, 2.79, 28.27], [-0.92, 2.79, 25.32], [-1.85, 5.57, 25.35], [-3.71, 1.87, 22.32], [-0.9, 2.81, 22.42], [1.86, 3.72, 33.99], [-2.78, 8.36, 34.24], [-2.78, 8.36, 31.21], [1.86, 3.72, 31.18], [1.86, 3.72, 28.27], [-2.78, 8.35, 28.27], [-2.78, 8.36, 25.32], [0.0, 0.01, 25.3], [1.86, 3.72, 22.32], [-2.81, 8.35, 22.42], [0.0, 0.01, 33.99], [-4.63, 4.65, 34.24], [-4.63, 4.65, 31.21], [0.0, 0.01, 31.18], [0.0, 0.01, 28.27], [-4.63, 4.65, 28.27], [-4.64, 4.64, 25.32], [1.86, 3.72, 25.3], [0.0, 0.01, 22.3], [-4.62, 4.62, 22.42]], "relaxed_positions_A": [[-1.85, 5.56, 6.72], [-3.71, 3.71, 8.62], [-1.85, 5.56, 10.47], [-3.71, 3.71, 12.28], [-1.85, 5.56, 14.14], [-3.75, 3.89, 15.95], [-1.86, 5.57, 18.01], [-4.16, 4.28, 19.87], [-1.85, 9.27, 6.72], [-3.71, 7.42, 8.62], [-1.85, 9.27, 10.47], [-3.71, 7.42, 12.28], [-1.85, 9.27, 14.14], [-3.54, 7.46, 15.95], [-1.53, 9.29, 17.78], [-3.14, 7.87, 19.87], [-5.56, 5.56, 6.72], [-3.71, 11.13, 8.62], [-5.56, 5.56, 10.47], [0.0, 0.0, 12.28], [-5.56, 5.56, 14.14], [-0.0, 0.0, 15.92], [-5.58, 5.89, 17.79], [-0.0, 0.0, 19.07], [1.86, 5.56, 6.72], [0.0, 3.71, 8.62], [1.86, 5.56, 10.47], [0.0, 3.71, 12.28], [1.85, 5.56, 14.14], [-0.18, 3.67, 15.96], [1.87, 5.23, 17.79], [-0.57, 3.26, 19.87], [-1.85, 1.85, 6.72], [0.0, 7.42, 8.62], [-1.85, 1.85, 10.47], [0.0, 7.42, 12.28], [-1.85, 1.85, 14.14], [0.04, 7.24, 15.96], [-2.19, 1.84, 17.79], [0.45, 6.86, 19.87], [-1.85, 5.58, 33.84], [0.93, 6.5, 34.09], [0.93, 6.51, 31.06], [-1.85, 5.58, 31.04], [-1.85, 5.57, 28.12], [0.93, 6.5, 28.12], [0.93, 6.51, 25.26], [-3.71, 1.86, 25.27], [-1.85, 5.57, 22.44], [0.91, 6.53, 22.45], [-3.71, 1.87, 33.84], [-0.92, 2.79, 34.09], [-0.92, 2.8, 31.06], [-3.71, 1.87, 31.04], [-3.71, 1.86, 28.12], [-0.93, 2.79, 28.12], [-0.92, 2.79, 25.26], [-1.85, 5.57, 25.29], [-3.71, 1.86, 22.44], [-0.9, 2.8, 22.45], [1.86, 3.72, 33.84], [-2.78, 8.36, 34.09], [-2.78, 8.36, 31.06], [1.86, 3.72, 31.04], [1.86, 3.72, 28.12], [-2.78, 8.35, 28.12], [-2.79, 8.35, 25.26], [0.0, 0.01, 25.28], [1.86, 3.72, 22.44], [-2.81, 8.34, 22.45], [0.0, 0.01, 33.84], [-4.63, 4.65, 34.09], [-4.63, 4.65, 31.06], [0.0, 0.01, 31.04], [0.0, 0.01, 28.12], [-4.64, 4.64, 28.12], [-4.64, 4.64, 25.26], [1.86, 3.72, 25.27], [0.0, 0.01, 22.46], [-4.62, 4.62, 22.45]], "largest_force_eV_per_A": 0.048}, "notes_on_the_results": {"known_limit": "Where our DFT code holds a lanthanide's 4f shell in the core, it uses pslibrary's PAW files with an added f projector. That projector was set by agreement with VASP, so a repeat in VASP isn't wholly independent. "}, "run_times": ["structure search with the learned potential PET-MAD and D3 (80 atoms): 99 s on 16 vCPUs (AMD EPYC).", "r²SCAN+rVV10 relaxation of a slab in our DFT code, 4 runs (40 to 80 atoms): 67 to 546 s each on 16 vCPUs (AMD EPYC, Intel Xeon).", "r²SCAN+rVV10 single point of a slab in our DFT code, 4 runs (40 to 80 atoms): 39 to 505 s each on 16 vCPUs (AMD EPYC, Intel Xeon).", "r²SCAN+rVV10 relaxation of a slab in our DFT code (40 atoms): 48 s on 16 vCPUs (Intel Xeon).", "r²SCAN+rVV10 single point of a slab in our DFT code (40 atoms): 57 s on 16 vCPUs (Intel Xeon)."]}